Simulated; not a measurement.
{"formula": "ZnPtF6", "space_group": "R-3", "property": "point defect", "of": {"defect": "F vacancy"}, "method": {"name": "r²SCAN supercell at one k-point, searched from several starting structures in PBEsol, corrected for its size, and set against HSE06's band edges", "program": "VASP 6.6.1, with our DFT code for the band edges and the permittivity, and pydefect 0.10.1 for the correction", "known_error": "Seven anion vacancies' levels were 0.6 eV from measured ones on average; formation energies were 0.5 eV off for Schottky and Frenkel pairs, nearly all in halides, and a like calculation of neutral oxygen vacancies was 0.8 eV off."}, "notes": ["Charges from +1 to −1 were calculated, in a supercell of 64 atoms whose images lie 9.9 Å apart. There, at one k-point, VASP relaxed seven defect structures with PBEsol, and then, with r²SCAN, the best at each charge that the defect held. A relaxation stops, often at its first step in the second functional, once it is predicted to gain under 4 meV more in the first or 8 meV in the second, and that gain is counted. One that runs out of steps may have up to 50 meV left. The size correction (after Kumagai and Oba) uses a static permittivity of 5.3 to 6.1 by axis.", "F₂ is taken as no richer than at 1000 K and 1 bar, and all else is at 0 K.", "The remaining notes are on the crystal's structure and ground state.", "In our tests on compounds of Rh, Ir, Pd, Pt or Au with oxygen or a halogen, the gap in r²SCAN was typically 30 to 50% narrower than HSE06's, which may itself be too wide.", "With spin–orbit coupling a gap in r²SCAN is usually too narrow, so it needn't be nearer the real one than the gap without."], "caution": "Some of these results are doubtful; see the notes after them.", "values": {"host_band_gap_eV": 4.36, "stable_charges": [1, 0, -1], "transition_levels": [{"charges": "+1/0", "above_valence_band_eV": 1.19, "below_conduction_band_eV": 3.17}, {"charges": "0/-1", "above_valence_band_eV": 3.31, "below_conduction_band_eV": 1.05}], "formation_energy_with_fermi_level_at_valence_band_top_eV": {"+1": 0.34, "0": 1.53, "-1": 4.84}, "formation_energy_with_fermi_level_in_mid_gap_eV": 1.53, "growth_for_these_energies": {"favours_the_defect": "most", "chemical_potentials_from_elements_at_0_K_eV": {"F": -1.97}, "in_equilibrium_with": ["elemental Pt", "solid ZnF₂ from the Materials Project"]}, "opposite_growth": {"chemical_potentials_from_elements_at_0_K_eV": {"F": -1.09}, "in_equilibrium_with": ["F₂ gas at 1000 K and 1 bar"], "adds_to_formation_energy_eV": 0.88}, "unpaired_electrons": {"+1": 0, "0": 1, "-1": 0}, "capture_of_a_carrier": {"charge_before": 1, "captures": "electron", "zero_phonon_line_eV": 3.17, "relaxation_energy_eV": 0.95, "mean_phonon_energy_meV": 71, "huang_rhys_factor": 13.2, "classical_barrier_to_nonradiative_capture_eV": 1.3, "emission_peak_if_radiative_eV": 2.22, "emission_width_at_300_K_eV": 0.65}}, "structure": {"cell": {"a": 4.971, "c": 13.79}, "sites": [["Zn", "3a", 0, 0, 0], ["Pt", "3b", 0, 0, 0.5], ["F", "18f", 0.0084, 0.3556, 0.2488]], "relaxed_in": "r²SCAN", "starting_structure": "a measured one from the Crystallography Open Database"}, "ground_state": {"method": "r²SCAN", "program": "our DFT code", "energy_above_hull_meV_per_atom": 0, "magnetic_order": "none"}, "notes_on_the_results": {"notes": ["Aligned by the mean electrostatic potential, HSE06's valence-band top lies 1.16 eV below r²SCAN's, and its conduction-band bottom 0.57 eV above r²SCAN's, whose gap is 2.62 eV with the supercell's settings. These values leave out spin–orbit coupling, which narrows the ground state's gap by 0.11 eV. Unless it is said below, a deep level stays put while those edges move, so its depth changes by that edge's shift.", "At a charge of +1, its nearest Pt (at first 1.95 Å away) moves about 0.1 Å outwards, and its nearest Zn (at first 2.02 Å away) moves about 0.3 Å outwards. At a charge of 0, with one unpaired electron and 75% of the atoms' spin on one Pt, its nearest Pt (at first 1.95 Å away) moves by under 0.05 Å on average, and its nearest Zn (at first 2.02 Å away) moves about 0.25 Å outwards. At a charge of −1, its nearest Pt (at first 1.95 Å away) moves about 0.25 Å inwards, and its nearest Zn (at first 2.02 Å away) moves about 0.85 Å inwards.", "At a charge of +1 the defect can capture an electron from the conduction-band bottom, which frees 3.17 eV. The atoms then move, by 2.3 amu^½ Å in mass-weighted distance, and give 0.95 eV to phonons, so the emission peaks at 2.22 eV. Of that relaxation, 0.29 eV is the correction for the cell's size, mostly for the ions' polarisation beyond it. The motion and its forces are only those within the cell. By the forces that set off that motion, the phonons' mean energy is 71 meV, and so the Huang–Rhys factor is 13. That makes the band 0.61 eV wide at half its height in the cold, and 0.65 eV at 300 K. The two states' parabolas cross 1.3 eV up, which is the classical barrier to capture without light. Any error in HSE06's gap passes into these energies. Stiff modes rule the phonons' mean energy, so the Huang–Rhys factor is a lower bound. The electron is taken from its band's edge, though by this method it first traps itself in this crystal, by 1.02 eV, which would lower the zero-phonon line by as much. In our tests in GaN, this method's emission peaks were 0.15 to 0.9 eV too low.", "By this method, the last electron at a charge of −1 is bound hardly more deeply, if at all, than one that traps itself in the perfect crystal, which gains 1.02 eV with its self-interaction avoided. So it may belong or pass to the host, and that charge may not be stable. In such a compound of Pt, HSE06's gap may be too wide as well as too narrow, and the levels' depths err with it. The edges' error also passes into the formation energies of charged states, and of those with a shallow or localised carrier."]}, "run_times": {"this_property": ["Our DFT code, r²SCAN single point (8 atoms, 98 k-points): 3 s on 4 vCPUs (Intel Xeon).", "Our DFT code, HSE06 single point with band energies (8 atoms, 98 k-points, bands at 1 k-point): 16 s on 16 vCPUs (Intel Xeon).", "Our DFT code, r²SCAN single point with band energies (8 atoms, 6×6×6 k-mesh, bands at 4 k-points): 5 s on 4 vCPUs (Intel Xeon).", "Our DFT code, r²SCAN DFPT Γ-point phonons, permittivity and Born charges with their ground state (8 atoms, 196 k-points): 1.9 min on 16 vCPUs (Intel Xeon).", "pydefect, finite-size charge corrections, 7 runs: 2 to 3 s each on 4 vCPUs (AMD EPYC), summing to 15 s.", "Its runs, timed or not, include those on the perfect crystal, and any on an element, but not those behind its hull of competing phases."]}}